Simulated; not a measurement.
{"formula": "Ca2BiMnO6", "space_group": "P2_1/m", "property": "altermagnetism and spin splitting", "method": {"name": "r²SCAN+U (U = 1.7 eV on Mn)", "program": "dft", "known_error": "Its classing of a given order agreed with a second analysis for all 137 antiferromagnets in our tests, so it is as sure as the calculated order and structure."}, "notes": ["The values leave out spin–orbit coupling.", "The remaining notes are on the crystal's structure and ground state.", "In our tests on oxides, the gap in r²SCAN with a U missed measured ones by 0.5 eV on average, and was about as often too wide as too narrow.", "r²SCAN+U can choose the wrong magnetic order, or give one to a crystal that really has none."], "caution": "The crystal's structure or ground state is in some doubt; see the notes after the results.", "values": {"is_altermagnet": false, "largest_spin_moment_within_a_sphere_μB": 3.38, "best_other_order_less_best_altermagnet_meV_per_magnetic_atom": -16}, "structure": {"cell": {"a": 5.609, "b": 7.827, "c": 5.704, "beta": 93.8}, "sites": [["Ca", "2e", 0.0136, 0.25, 0.5383], ["Ca", "2e", 0.5236, 0.25, 0.0679], ["Bi", "2a", 0, 0, 0], ["Mn", "2d", 0.5, 0, 0.5], ["O", "2e", 0.1203, 0.25, 0.9464], ["O", "2e", 0.4133, 0.25, 0.4583], ["O", "4f", 0.1843, 0.5566, 0.709], ["O", "4f", 0.3179, 0.5523, 0.2074]], "relaxed_in": "r²SCAN+U (U = 1.7 eV on Mn)", "starting_structure": "a calculated one from the Open Quantum Materials Database"}, "ground_state": {"method": "r²SCAN+U", "program": "dft", "energy_above_hull_meV_per_atom": 87, "magnetic_order": "antiferromagnetic"}, "notes_on_the_results": {"notes": ["In the calculated order, spins are parallel out to 3.91 Å, and opposed in all of the Mn–Mn pairs at 5.61 Å and in none at 5.70 Å. The real crystal's pattern can be another.", "It isn't an altermagnet, since a translation takes one spin's atoms to the other's, which makes the two spins' bands the same at every k-point. Of the orders that were searched, the best altermagnet lies 16 meV per Mn higher. That compares the best order of each sort on the structure and k-points of the search's rougher runs, and so leaves out what each gains by relaxing.", "The remaining notes are on the crystal's structure and ground state.", "Another structure of this formula, one from OQMD in space group Cmc2_1, lies 42 meV per atom below the crystal.", "The ground state's band edges weren't searched for again with spin–orbit coupling, so its gap with that may be too wide."]}}